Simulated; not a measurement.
{"formula": "Sc2RuAu", "space_group": "P4/mmm", "property": "relaxed structure and formation energy", "method": {"name": "r²SCAN", "program": "our DFT code", "known_error": "On alloys and other crystals with few anions or none in our tests, it missed measured formation enthalpies by 0.05 eV per atom and volumes by 1.5% on average. Its competing phases and elements may have used one too. Put on one zero, their energies agreed within 0.13 meV per atom in nine of ten, but about one magnetic run in fifty ended in another state."}, "notes": ["A learned potential took the relaxation's first steps, and DFT finished it. No distortion of lower symmetry was looked for, except any that an order of spins or orbitals brings, so the crystal may be unstable against one.", "The values with spin–orbit coupling rest on a further run, with no atom moved. All the others leave it out. In our tests on six compounds, our DFT code and VASP differed by 0.01 eV per atom on average in the coupling's effect on the formation energy.", "The hull is built from a list of measured and predicted phases of these elements, in the same method. Most of those were relaxed by a learned potential and then loosely by DFT, which in a few left the potential's cell as it was.", "In our tests the cohesive energies of 22 transition metals missed by 0.4 eV per atom on average, and a compound carries its elements' errors in proportion.", "The states at the Fermi level are averaged over about 0.1 eV.", "The formation energy is relative to hcp Sc (ferromagnetic in r²SCAN, unlike the real metal; the moments lower that metal by about 40 meV per Sc atom), hcp Ru and fcc Au."], "structure": {"cell": {"a": 3.27, "c": 6.651}, "sites": [["Sc", "2g", 0, 0, 0.2302], ["Ru", "1c", 0.5, 0.5, 0], ["Au", "1d", 0.5, 0.5, 0.5]], "relaxed_in": "r²SCAN", "before_relaxation": {"source": "a calculated one from the Alexandria database", "space_group": "P4/mmm", "cell": {"a": 3.242, "c": 6.914}, "sites": [["Sc", "2g", 0, 0, 0.2254], ["Ru", "1c", 0.5, 0.5, 0], ["Au", "1d", 0.5, 0.5, 0.5]]}}, "values": {"formation_energy_eV_per_atom": -0.796, "energy_above_hull_meV_per_atom": 0, "cohesive_energy_eV_per_atom": 5.24, "band_gap_eV": 0.0, "states_at_fermi_level_per_eV_per_atom": 0.51, "unenhanced_sommerfeld_coefficient_mJ_per_K2_per_mol_of_atoms": 1.2, "density_g_per_cm3": 9.06, "volume_Å3_per_atom": 17.77, "magnetic_order": "none", "formation_energy_with_spin_orbit_eV_per_atom": -0.811, "band_gap_with_spin_orbit_eV": 0.0, "states_at_fermi_level_with_spin_orbit_per_eV_per_atom": 0.47, "dimensions_of_bonding": 3, "is_polar": false, "nearest_neighbours_Å": {"Sc–Ru": 2.77, "Sc–Au": 2.93}, "neighbours": {"Sc": "4 Ru at 2.77 Å, 4 Au at 2.93 Å and 6 Sc (1 at 3.06, 4 at 3.27 and 1 at 3.59 Å)", "Ru": "8 Sc at 2.77 Å, 4 Ru at 3.27 Å and 2 Au at 3.33 Å", "Au": "8 Sc at 2.93 Å, 4 Au at 3.27 Å and 2 Ru at 3.33 Å"}, "lowest_mixture_of_other_formulas": [{"formula": "Sc3Ru2Au", "space_group": "P4/mmm", "share_of_atoms": 0.75, "formation_energy_eV_per_atom": -0.749, "structure_is_from": "OQMD"}, {"formula": "ScAu", "space_group": "Cmcm", "share_of_atoms": 0.25, "formation_energy_eV_per_atom": -0.86, "structure_is_by_analogy": true}], "energy_above_that_mixture_meV_per_atom": -20}, "notes_on_the_results": {"notes": ["The ScAu in the mixture lies 5 meV per atom below a measured form, which is in space group Pm-3m (COD 1510291).", "Learned potentials relaxed some other structures of this formula and put them higher, and DFT didn't calculate them. The nearest is in space group Fm-3m, and is estimated to lie about 80 meV per atom higher.", "The relaxed crystal is itself among the listed phases, one from Alexandria.", "No lower state came from starting with parallel spins."]}, "run_times": {"relaxation_and_ground_state": ["The learned potential PET-MAD, first guess at the structure, which DFT may not use (4 atoms): 11 s on 4 vCPUs (AMD EPYC).", "Our DFT code, r²SCAN single point, 4 runs (4 atoms): from 6 s (432 k-points, light settings) to 9 s (432 k-points, spin-polarised, light settings) on 4 vCPUs (AMD EPYC), summing to 32 s.", "Our DFT code, r²SCAN relaxation (4 atoms, 512 k-points, 6 steps): 11 s on 4 vCPUs (AMD EPYC).", "Our DFT code, r²SCAN relaxation (4 atoms, 2,800 k-points, 6 steps): 12 s on 16 vCPUs (AMD EPYC).", "Our DFT code, r²SCAN single point with band energies (4 atoms, 576 k-points, bands at 269 k-points): 14 s on 4 vCPUs (AMD EPYC).", "Our DFT code, r²SCAN single point with density of states (4 atoms, 2,000 k-points): 13 s on 4 vCPUs (AMD EPYC).", "Our DFT code, r²SCAN+SOC single point with density of states (4 atoms, 2,000 k-points): 14 s on 16 vCPUs (AMD EPYC).", "Together these used 12 vCPU-minutes."]}}